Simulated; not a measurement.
{"formula": "Hg3AsS4Br", "space_group": "P6_3mc", "property": "the band gap in LAK, TASK, mTASK or HLE17, semilocal stand-ins for a hybrid", "method": {"name": "a meta-GGA made for gaps, starting from the crystal as relaxed in r²SCAN", "program": "VASP 6.6.1", "settings": {"functional": "mTASK"}, "run_in": "mTASK", "in_general": "Each meta-GGA is self-consistent on the ground state's structure and magnetic order, without spin–orbit coupling. Against measured gaps, our mean signed errors for s–p semiconductors and for insulators over 4.5 eV were: TASK +0.1 and −0.5 eV, mTASK +0.4 and +0.5, LAK −0.2 and −2.4, HLE17 −0.3 and −1.7, and r²SCAN −0.6 and −2.5. All were low for oxides with empty d shells, and TASK averaged −0.7 in oxides and fluorides. VASP gives the levels, and our own scripts find the band edges. Any check in GPAW calls Libxc through a wrapper of our own for LAK and HLE17, and makes some of its PAW files afresh."}, "values": {"band_gap_in_mTASK_in_eV": 2.57, "excess_of_the_least_direct_gap_over_the_band_gap_in_mTASK_in_eV": 0.16}, "structure": {"cell": {"a": 7.505, "c": 9.626}, "sites": [["Hg", "6c", 0.496, 0.504, 0], ["As", "2a", 0, 0, 0.0128], ["S", "2b", "1/3", "2/3", 0.1328], ["S", "6c", 0.1492, 0.8508, 0.3874], ["Br", "2b", "1/3", "2/3", 0.7174]], "relaxed_in": "r²SCAN", "starting_structure": "a measured one from the Crystallography Open Database"}, "notes_on_the_results": {"notes": ["Band gap in mTASK, by VASP, on the structure that r²SCAN gave: 2.57 eV, indirect, from a point near k = (0.25, 0.21, 0) to Γ. The least direct gap is 2.73 eV, at Γ. Here k is in the reciprocal axes of the conventional cell.", "Band gap in r²SCAN itself, by our DFT code in the ground state: 1.80 eV, indirect, from a point near k = (0.28, 0.17, 0) to a point near k = (0, 0, 0.13)."]}, "run_times": {"this_calculation": ["VASP, mTASK ground state and band-edge search (18 atoms, 3×3×3 k-mesh): 12 min on 16 vCPUs (AMD EPYC)."]}}